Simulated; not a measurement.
{"formula": "Rb3NaNi2Cl9", "space_group": "P-3m1", "property": "relaxed structure and formation energy", "method": {"name": "r²SCAN+U+rVV10 (U = 2.4 eV on Ni)", "program": "dft", "known_error": "On oxides and halides with a U in our tests, it missed measured formation enthalpies by 0.03 eV per atom and volumes by 2% on average. Its competing phases and elements may have used any of our builds. Put on one zero, their energies agreed within 0.13 meV per atom in nine of ten, but about one magnetic run in fifty ended in another state."}, "notes": ["A learned potential took the relaxation's first steps, and DFT finished it. No distortion of lower symmetry was looked for, except any that an order of spins or orbitals brings, so the crystal may be unstable against one.", "The hull is built from a list of measured and predicted phases of these elements, in the same method. Most of those were relaxed by a learned potential and then loosely by DFT, which in a few left the potential's cell as it was.", "The energies of the metals with a U, and of O₂, F₂ and Cl₂, each have a shift that is fitted to measured formation enthalpies.", "The states at the Fermi level are averaged over about 0.1 eV.", "A label such as Rb1 counts that element's sites, in the structure's order.", "The formation energy is relative to bcc Rb, bcc Na, Ni's fitted energy and Cl₂'s fitted energy.", "Our list of phases has no other structure of this formula, so none was compared.", "r²SCAN+U+rVV10 can choose the wrong magnetic order, or give one to a crystal that really has none."], "caution": "Some of these results are doubtful; see the notes after them.", "structure": {"cell": {"a": 6.955, "c": 8.646}, "sites": [["Rb", "1a", 0, 0, 0], ["Rb", "2d", "1/3", "2/3", 0.337], ["Na", "1b", 0, 0, 0.5], ["Ni", "2d", "1/3", "2/3", 0.8357], ["Cl", "3e", 0.5, 0, 0], ["Cl", "6i", 0.1749, 0.8251, 0.6856]], "relaxed_in": "r²SCAN+U+rVV10 (U = 2.4 eV on Ni)", "before_relaxation": {"source": "a calculated one from the Alexandria database", "space_group": "P-3m1", "cell": {"a": 7.057, "c": 8.795}, "sites": [["Rb", "1a", 0, 0, 0], ["Rb", "2d", "1/3", "2/3", 0.33], ["Na", "1b", 0, 0, 0.5], ["Ni", "2d", "1/3", "2/3", 0.8372], ["Cl", "3e", 0.5, 0, 0], ["Cl", "6i", 0.1779, 0.8221, 0.69]]}}, "values": {"formation_energy_eV_per_atom": -1.569, "energy_above_hull_meV_per_atom": 65, "band_gap_eV": 0.0, "states_at_fermi_level_per_eV_per_atom": 0.23, "unenhanced_sommerfeld_coefficient_mJ_per_K2_per_mol_of_atoms": 0.54, "density_g_per_cm3": 3.28, "volume_Å3_per_atom": 24.15, "magnetic_order": "ferromagnetic", "kind_of_order_is_decided_in_this_method": false, "net_moment_μB_per_formula_unit": 3.0, "dimensions_of_bonding": 3, "is_polar": false, "nearest_neighbours_Å": {"Ni–Cl": 2.31, "Na–Cl": 2.65, "Rb–Cl": 3.44}, "neighbours": {"Rb1": "12 Cl (6 at 3.44 and 6 at 3.48 Å) [RbCl₁₂ cuboctahedron]", "Rb2": "12 Cl (6 at 3.48, 3 at 3.54 and 3 at 3.57 Å) [RbCl₁₂ cuboctahedron]", "Na": "6 Cl at 2.65 Å [NaCl₆ octahedron]", "Ni": "6 Cl (3 at 2.31 and 3 at 2.46 Å) [NiCl₆ octahedron]", "Cl1": "2 Ni at 2.46 Å (180° apart) and 4 Rb (2 at 3.48 and 2 at 3.54 Å)", "Cl2": "1 Ni at 2.31 Å, 1 Na at 2.65 Å and 4 Rb (1 at 3.44, 2 at 3.48 and 1 at 3.57 Å)"}, "lowest_mixture_of_other_formulas": [{"formula": "RbNiCl3", "space_group": "P6_3/mmc", "share_of_atoms": 0.667, "formation_energy_eV_per_atom": -1.567, "structure_is_from": "the Materials Project"}, {"formula": "NaCl", "space_group": "Fm-3m", "share_of_atoms": 0.133, "formation_energy_eV_per_atom": -2.091, "structure_is_from": "the Materials Project"}, {"formula": "RbCl3", "space_group": "Pnma", "share_of_atoms": 0.133, "formation_energy_eV_per_atom": -1.216, "structure_is_by_analogy": true}, {"formula": "RbCl", "space_group": "Pm-3m", "share_of_atoms": 0.067, "formation_energy_eV_per_atom": -2.226, "structure_is_from": "the Materials Project"}], "energy_above_that_mixture_meV_per_atom": 65}, "notes_on_the_results": {"notes": ["Through its 6 Cl, Na shares corners with 6 Ni. Through its 6 Cl, Ni shares corners with 3 Na and 3 Ni (Ni–Cl–Ni 180°). That count leaves out Rb.", "The RbCl in the mixture lies 5 meV per atom below its usual form, which is in space group Fm-3m (COD 9009736).", "The magnetic order is undecided, since the lowest states are too close to rank with confidence.", "Occupations of the d shells' natural orbitals, out of 1 for each spin, with U = 2.4 eV on Ni: Ni, majority 1.00 × 3, 0.96 × 2 and minority 1.00 × 3, 0.20 × 2.", "The electrons with a U may settle in several states, and this is the lowest that a search found in this cell.", "Its Fermi level lies about 0.2 eV below a gap of about 2.0 eV, with 1 hole between them for every 15 atoms.", "The crystal comes out as a metal with its U, which suits insulators: a U favours moments, and an order of charges or orbitals that would open a gap can be missed."]}, "run_times": {"relaxation_and_ground_state": ["The learned potential PET-OMat, first guess at the structure, which DFT may not use (15 atoms): 10 s on 4 vCPUs (AMD EPYC).", "r²SCAN+U+rVV10 single point, 5 runs (15 atoms): from 10 s (18 k-points, spin-polarised, light settings) to 24 s (36 k-points, spin-polarised) on 4 vCPUs (Intel Xeon), summing to 74 s.", "r²SCAN+U+rVV10 single point, 16 runs (spin-polarised): from 7 s (15 atoms, 100 k-points, light settings) to 2.5 min (60 atoms, 96 k-points) on 16 vCPUs, summing to 11 min.", "r²SCAN+U+rVV10 search for the lowest filling of the orbitals, 2 runs (15 atoms, 9 k-points, spin-polarised, light settings): 21 to 28 s each on 4 vCPUs (Intel Xeon).", "r²SCAN+U+rVV10 relaxation, 3 runs (spin-polarised): from 20 s (15 atoms, 135 k-points, 6 steps) to 2.0 min (60 atoms, 36 k-points, 4 steps) on 16 vCPUs (Intel Xeon), summing to 3.5 min.", "r²SCAN+U+rVV10 single point with band energies, 3 runs (15 atoms, 384 k-points, spin-polarised): from 12 s (bands at 32 k-points) to 22 s (bands at 37 k-points) on 16 vCPUs, summing to 54 s.", "Together these used 4.1 vCPU-hours."]}}